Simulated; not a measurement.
{"fragment": "CH3N(CH3)CHCH(CH3)O", "formula": "C5H11NO", "face": "NiSi₂(111)", "about": "Part of a network of reactions for the thermal atomic layer deposition of NiSi2 on itself. The slab was cut from the crystal at rev-vdW-DF2's lattice (a = 5.437 Å), and is 10.9 Å thick, with its lowest 50% of atoms held and Si outermost. In rev-vdW-DF2 it had the lowest surface energy of 18 endings of 9 low-index faces that aren't polar, each in its smallest cell, at chemical potentials midway between those of the film's equilibria with its two neighbouring solids. In rev-vdW-DF2's tests of this slab with Cl, CO and an adatom, a finer k-mesh than the energies' moved an energy of adsorption by up to 0.02 eV (2.5%), a wider cell (where the site was the same) by 0.009 eV (1.1%), and more held layers by 0.01 eV (1.2%), where the percentages are of those energies' mean size.", "method": "Plane-wave PAW DFT. rev-vdW-DF2 made the structures and vibrations, from starts that learned potentials proposed, and r²SCAN+rVV10, optB88-vdW and RPBE are single points on those structures. optB88-vdW is close kin to rev-vdW-DF2, so their agreement shows little, and RPBE has no dispersion, so it binds large fragments too weakly. A star marks what is adsorbed. Each fragment is alone in its cell on a clean face, where a film that grows is crowded and rough. Energies are electronic, with no zero-point energy unless they say so. The slab is Ni36Si72, with its lowest 54 atoms held, in a cell of 1.15 nm² by 27.5 Å, with a dipole correction. Its k-mesh is 2×2 shifted for structures and 3×3 shifted for energies, which are extrapolated from a Gaussian smearing of 0.2 eV. Each energy had a search for lower electronic states. rev-vdW-DF2's also tested for a magnet, and the other methods have spin only where it found one. Free molecules and solids were relaxed in rev-vdW-DF2 too, in cells and meshes of their own, and each method has one cutoff for them and the slab. Atoms count as bonded within 1.22 times the sum of their covalent radii plus 0.1 Å, and hollows of different stacking aren't told apart. Wavenumbers are with the slab held still, so by the reduced mass the stretch of a bond to one of its atoms is too low, by up to about half where that atom is much the lighter.", "search": "The learned potential PET-MAD relaxed 112 starts, which were made by docking it at random sites. It then tried 96 changes to the lowest. Another learned potential relaxed 144 more starts. DFT relaxed 5 of the proposed structures.", "known_errors": ["Against 9 binding energies of H, O and small molecules on Ru, Rh and Ir, derived from measurements, the mean absolute error was 0.33 eV (29% of the mean size) in rev-vdW-DF2, 0.49 (43%) in r²SCAN+rVV10, 0.33 (29%) in optB88-vdW and 0.29 (25%) in RPBE. In rev-vdW-DF2, all of them were too strong. RPBE's error is mostly that of NH₃ and two alkanes, which it binds too weakly or not at all. In rev-vdW-DF2, 7 differences between them of over 0.2 eV (0.61 on average) were 25% off, and 100% had the right sign. So rev-vdW-DF2 missed our pass mark (0.2 eV and 25%, with differences under 50% off and 85% right in sign). Trends between faces are barely tested. No measured case had a halogen, a precursor or a large ligand, or was on Mo or a compound.", "A random 75 early fragments were searched again, about three times as hard and from another seed. In rev-vdW-DF2 that found a state over 0.1 eV lower (3% of a mean formation energy) in 6 of them, by at most 0.8 eV. The larger ones among them had had about 50 to 65 starts on PET-MAD, where later ones have 112."], "first_starts_that_became_something_else_on_PET-MAD": {"cyclo[CH(CH3)CH(N(CH3)2)O]*": 9, "CH3N(CH3)CHC(CH3)O* + H*": 6, "CH3N(CH)CH3* + CH3CHO*": 4, "CH3CHCHN(CH3)CH3* + O*": 1, "others": 1}, "formation_energy_eV": {"reaction": "5 CH4(g) + H2O(g) + NH3(g) → CH3N(CH3)CHCH(CH3)O* + 7 H2(g)", "rev-vdW-DF2": 3.52, "r²SCAN+rVV10": 3.97, "optB88-vdW": 3.33, "RPBE": 5.77, "range": "2.44 eV, 59% of their mean size (0.64 eV without RPBE)", "signs": "agree"}, "in_rev-vdW-DF2": {"bonded": "O to 1 Si; C to 1 Si", "bonds_to_the_slab_Å": {"O7–Si(s)": [1.67], "C8–Si(s)": [2.05]}, "own_bonds_Å": {"C1–C5": 1.52, "C5–O7": 1.44, "C5–C8": 1.57, "C8–N10": 1.43, "N10–C11": 1.45, "N10–C15": 1.45}, "bader_charge_e": -1.13, "bader_charges_e": {"C1": 0.04, "C5": 0.48, "O7": -1.33, "C8": -0.13, "N10": -0.98, "C11": 0.34, "C15": 0.34}, "work_function_eV": {"clean": 4.74, "with_it": 4.13}, "largest_move_of_a_slab_atom_Å": 0.19, "poses_and_their_eV_above_it_on_the_structures_mesh": [["O to 1 Si; C to 1 Si", 0.0], ["O to 1 Si; C to 1 Si", 0.05], ["O to 1 Si; C to 1 Si; N to 1 Si", 0.24], ["O to 1 Si; C to 1 Ni; N to 1 Si", 0.33], ["O to 1 Si; C to 1 Ni and 1 Si; N to 1 Si", 0.41]], "structure_Å": "C1 0.00 0.00 3.73; H2 -0.85 -0.56 4.16; H3 0.91 -0.60 3.85; H4 0.11 0.94 4.30; C5 -0.23 0.26 2.25; H6 0.63 0.84 1.85; O7 -0.27 -1.03 1.62; C8 -1.56 1.05 2.00; H9 -2.38 0.31 2.04; N10 -1.82 2.04 3.01; C11 -3.22 2.35 3.25; H12 -3.67 2.95 2.44; H13 -3.30 2.93 4.19; H14 -3.79 1.42 3.36; C15 -0.96 3.21 3.00; H16 -1.06 3.74 3.96; H17 -1.23 3.92 2.19; H18 0.09 2.93 2.86; Si(s) 0.14 -1.42 0.04; Si(s) -1.70 1.74 0.08"}, "run_times": ["a search for a fragment's poses with the learned potential PET-MAD (126 atoms): 1,892 s on 16 vCPUs (Intel Xeon).", "relaxations with a learned potential, and not DFT (126 atoms): 28 s on one shared H100.", "rev-vdW-DF2 relaxation of a slab, 6 runs (108 to 126 atoms): 33 to 209 s each on 16 vCPUs (AMD EPYC).", "rev-vdW-DF2 single point on a slab, with a search for lower electronic states, 3 runs (108 to 126 atoms): 26 to 904 s each on 16 vCPUs (AMD EPYC, Intel Xeon).", "r²SCAN+rVV10 single point on a slab, with a search for lower electronic states, 2 runs (108 to 126 atoms): 128 to 184 s each on 16 vCPUs (AMD EPYC).", "optB88-vdW single point on a slab, with a search for lower electronic states, 2 runs (108 to 126 atoms): 47 to 53 s each on 16 vCPUs (AMD EPYC).", "RPBE single point on a slab, with a search for lower electronic states, 2 runs (108 to 126 atoms): 45 to 117 s each on 16 vCPUs (AMD EPYC, Intel Xeon).", "rev-vdW-DF2 force constants of an adsorbate by finite differences in the DFT code, 3 runs (126 atoms): 609 to 869 s each on 16 vCPUs (AMD EPYC, Intel Xeon)."]}